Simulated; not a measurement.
{"formula": "Ba5Al5Sn", "space_group": "P-6m2", "property": "electron–phonon coupling and superconductivity", "method": {"name": "Harmonic phonons and their coupling to the electrons by linear response in PBEsol, with spin–orbit coupling, and then the isotropic Eliashberg equations, with an assumed μ* of 0.13, the conventional value (arXiv:cond-mat/9604124), which we take at the phonons' root mean square energy", "program": "dft", "known_error": "In our tests on 11 heavy superconductors it gave 0.4 to 3.4 times the measured transition temperatures, and typically 0.8 times."}, "notes": ["The mesh of phonons stands for a supercell 11 Å wide. The electrons' smearing of 0.4 eV, with which the phonons were calculated, can hide a weak charge-density wave. For the sums over the Fermi surface, the phonons and their coupling were interpolated onto a much denser mesh.", "A transition temperature of zero means that none was found down to 0.1 K.", "It's in PBEsol since we don't run r²SCAN's linear response with spin–orbit coupling."], "caution": "Some of these results are doubtful; see the notes after them.", "structure": {"cell": {"a": 6.062, "c": 11.252}, "sites": [["Ba", "1a", 0, 0, 0], ["Ba", "2h", "1/3", "2/3", 0.3277], ["Ba", "2i", "2/3", "1/3", 0.2006], ["Al", "2g", 0, 0, 0.3256], ["Al", "3k", 0.8221, 0.1779, 0.5], ["Sn", "1c", "1/3", "2/3", 0]], "relaxed_in": "r²SCAN", "starting_structure": "a calculated one from the Materials Project"}, "values": {"electron_phonon_coupling_lambda": 0.35, "lambda_by_the_element_that_moves": {"Ba": 0.19, "Al": 0.13, "Sn": 0.04}, "three_lowest_branches_share_of_lambda_percent": 15, "most_strongly_coupled_share_of_the_zone_that_gives_half_of_lambda_percent": 44, "superconducting_temperature_K": 0.0, "superconducting_temperature_at_other_mu_star_K": {"0.10": 0.2, "0.16": 0}, "superconducting_temperature_anisotropic_K": 0.0, "sommerfeld_coefficient_with_phonon_enhancement_mJ_per_K2_per_mol_of_formula_units": 12, "states_of_both_spins_at_fermi_level_per_eV_per_atom": 0.34, "plasma_energy_eV": 2.3, "root_mean_square_fermi_speed_1e6_m_per_s": 0.43, "coupling_weighted_logarithmic_mean_phonon_energy_meV": 11, "coupling_weighted_root_mean_square_phonon_energy_meV": 16, "lambda_times_mean_square_phonon_energy_meV2": 87, "phonon_energy_below_which_half_of_lambda_lies_meV": 10, "highest_phonon_energy_meV": 40}, "ground_state": {"method": "r²SCAN", "program": "dft", "energy_above_hull_meV_per_atom": 0, "magnetic_order": "none"}, "notes_on_the_results": {"notes": ["The values aren't for the structure given, but for the one to which it relaxes again in PBEsol without spin–orbit coupling, where its volume is 4.8% smaller.", "With an eighth of the points on the mesh for the Fermi surface, λ comes out 1% lower. The density of states on the mesh for the Fermi surface is 6% below the converged one, so λ is probably about as much too low. The figure that is given for the states at the Fermi level is the converged one, and not the mesh's. The phonons' own mesh wasn't refined. At q = (0, 0, 0.5) and q = (0.5, 0, 0.5) in the reciprocal axes of the cell that is given, where a distortion would double the primitive cell, the phonons are merely interpolated, so an instability there could be missed."]}, "run_times": {"this_property": ["PBEsol single point, 2 runs (11 atoms): 8 s (32 k-points) and 18 s (405 k-points) on 4 vCPUs (Intel Xeon).", "PBEsol relaxation (11 atoms, 144 k-points, 5 steps): 31 s on 4 vCPUs (Intel Xeon).", "PBEsol+SOC DFPT electron–phonon coupling with its ground state, Boltzmann resistivity and Eliashberg equations (11 atoms, 108 k-points, 4-point q-mesh, 2,048-point fine k- and q-mesh): 65 min on 60 vCPUs (Intel Xeon).", "Together these used 65 vCPU-hours."]}}